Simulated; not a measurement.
{"formula": "Ba3NiRu2O9", "space_group": "P6_3/mmc", "property": "surface energy and band edges", "of": {"face": "(0 0 0 1)", "terminations": ["Ni, with BaO3 at 1.20 Å beneath it as cut", "BaO3, with Ru at 0.98 Å beneath it as cut"]}, "method": {"name": "r²SCAN+U (U = 2.4 eV on Ni) on a slab", "program": "dft"}, "notes": ["The cut breaks 20.9 Ba–O (2.90 to 2.98 Å) and 10.5 Ni–O (2.07 Å) bonds per nm², for the two new faces together.", "The slab's two sides differ, so its energy and stress are their means, and any pair of numbers is in the order of the terminations.", "With a U, the d or f electrons at a face may have several states, and no other was sought.", "The slab is bare and stoichiometric. A learned potential (PET-OMat) chose its cut.", "The remaining notes are on the crystal's structure and ground state.", "A non-collinear magnetic order, of which none was calculated, may be lower.", "r²SCAN+U can choose the wrong magnetic order, or give one to a crystal that really has none."], "caution": "Some of these results are doubtful; see the notes after them.", "structure": {"cell": {"a": 5.757, "c": 14.155}, "sites": [["Ba", "2b", 0, 0, 0.25], ["Ba", "4f", "1/3", "2/3", 0.0889], ["Ni", "2a", 0, 0, 0], ["Ru", "4f", "1/3", "2/3", 0.6538], ["O", "6h", 0.5163, 0.0326, 0.25], ["O", "12k", 0.1708, 0.3416, 0.5832]], "relaxed_in": "r²SCAN+U (U = 2.4 eV on Ni)", "starting_structure": "a calculated one from the Materials Project", "slab": {"atoms": 120, "thickness_A": 28.3, "surface_cell": {"a": 5.75, "b": 9.98, "gamma": 90.0}}}, "values": {"mean_surface_energy_J_per_m2": null, "ionisation_energy_eV": null, "electron_affinity_eV": null}, "ground_state": {"method": "r²SCAN+U", "program": "dft", "energy_above_hull_meV_per_atom": 0, "magnetic_order": "antiferromagnetic"}, "notes_on_the_results": {"notes": ["As cut, the slab has an electric field inside, from a polar cut or from charge that passes between its sides, and it wasn't relaxed. Another termination of this face needn't have one. Such a field tilts a slab's levels, and makes its energy depend on its thickness. So its figures are unreliable, and none is given as a value.", "The remaining notes are on the crystal's structure and ground state.", "In its magnetic order, a distortion shifts atoms by up to 0.05 Å, which is averaged out in the structure that is given.", "The crystal has moments on Ru, which has no U, and in our tests on such compounds the gap in r²SCAN+U was typically a third of HSE06's.", "The ground state leaves out spin–orbit coupling, which is strong on Ru, and can change or remove the moments, and with them the order and any gap."], "on_the_method": {"known_error": "None applies, since it gives no value."}}, "run_times": {"this_property": ["The learned potential PET-OMat, first guess at the structure, which DFT may not use (60 atoms): 10 s on 4 vCPUs (AMD EPYC).", "The learned potential PET-OMat, screening and relaxations of candidate slabs, 5 runs: from 8 s (at most 96 atoms) to 14 min (at most 200 atoms, 9 faces) on 16 vCPUs (AMD EPYC), summing to 22 min.", "r²SCAN+U single point, 16 runs (spin-polarised): from 33 s (60 atoms, 24 k-points) to 15 min (300 atoms, 4 k-points, cell with vacuum) on 16 vCPUs (AMD EPYC), summing to 71 min.", "r²SCAN+U single point, 5 runs (spin-polarised, cell with vacuum): from 14 min (300 atoms, 4 k-points) to 82 min (300 atoms, 20 k-points) on 32 vCPUs, summing to 3.3 h.", "r²SCAN+U relaxation in a fixed cell, 6 runs (spin-polarised, cell with vacuum): from 2.2 min (60 atoms, 6 k-points, 9 steps) to 14 min (180 atoms, 8 k-points, 5 steps) on 16 vCPUs (AMD EPYC), summing to 49 min.", "r²SCAN+U relaxation in a fixed cell, 3 runs (spin-polarised, cell with vacuum): from 17 min (300 atoms, 4 k-points, 6 steps) to 55 min (300 atoms, 12 k-points, 7 steps) on 32 vCPUs, summing to 97 min.", "r²SCAN+U single point with band energies, 2 runs (300 atoms, bands at 14 k-points, spin-polarised, cell with vacuum): 41 min (6 k-points) and 68 min (20 k-points) on 32 vCPUs.", "r²SCAN+U single point with band energies, 3 runs (spin-polarised): from 21 s (60 atoms, 18 k-points, bands at 1 k-point) to 24 min (180 atoms, 10 k-points, bands at 18 k-points, cell with vacuum) on 16 vCPUs (AMD EPYC), summing to 32 min.", "HSE06 single point with band energies (60 atoms, 8 k-points, bands at 3 k-points, spin-polarised): 1.9 min on 32 vCPUs (AMD EPYC).", "HSE06 single point, out of memory (180 atoms, 4 k-points, spin-polarised, cell with vacuum): 2.8 min on 16 vCPUs (AMD EPYC).", "HSE06 single point (60 atoms, 6 k-points, spin-polarised, cell with vacuum): 6.2 min on 16 vCPUs (AMD EPYC).", "HSE06 single point (120 atoms, 6 k-points, spin-polarised, cell with vacuum): 12 min on 32 vCPUs (AMD EPYC).", "Together these used 272 vCPU-hours.", "These runs were for 5 cuts of its faces together."]}}